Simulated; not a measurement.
{"material": "amorphous C₈₅Si₁₅ at 2.015 g/cm³", "family": "covalent amorphous films", "design": {"base": "C", "second": "Si", "second_percent": 15, "third": null, "third_percent": 0, "fourth": null, "fourth_percent": 0, "packing": 66}, "nominal_atomic_percent": {"C": 85.0, "Si": 15.0}, "method": "One cell of this glass, which learned potentials quenched from the melt and DFT then relaxed. One cell's values scatter about the glass's. Springs hindered gas molecules from forming while it was hot, and where there is Si they also hinder any O from bonding to C or H. The density is an input. So fast a quench leaves far more dangling bonds than a real film has, and the composition may really crystallise or unmix. VASP then calculated the cells in r²SCAN+rVV10 at one k-point, without spin. A cell counts as relaxed if no force is over 0.15 eV/Å. A learned potential proposes how the ions follow a strain or a field, and directions in which it slides are pinned. That can leave one cell's modulus a fifth too high. The moduli are Voigt's averages, an upper bound. Neighbours are counted within 0.4 Å of the sum of their covalent radii but not across four-membered rings, and their means are over the atoms other than hydrogen. The mean bond length averages each kind of bond's median, and leaves out bonds to hydrogen. The formation energy is from the elements' crystals and molecules, whose runs had their own cutoff and k-meshes, with no correction. The electrons' responses are plain r²SCAN's. The spectrum is of independent electrons on a finer mesh, with the empty bands raised by HSE06's shift. The index is at 633 nm, from ε∞ in a finite field, with that spectrum's dispersion. A defect's absorption can pull a cell's index below √ε∞.", "check_against_measurements": {"summary": "Against measurements on deposited films, at their measured densities, this method's mean error, and its root-mean-square error in a change, were: Young's modulus 15% high and 31% (9 cases, and 4 with no value); index 31% high and 76% (10 cases, and 7 with no value); dielectric constant κ 4% low and 23% (13 cases, and 1 with no value). Over amorphous materials of all sorts, they were 1% high and 2% for 50 bond lengths, and 1% high and 13% for 53 coordination numbers. The index did no better than predicting no change. No formation energy or thermal conductivity was compared.", "properties": {"Young's modulus": {"bar": "missed, with an error in a change of 31%, against a bar of 22% and 143% for predicting no change", "least_change_taken_as_resolved": "37%"}, "dielectric constant κ": {"bar": "missed, with an error in a change of 23%, against a bar of 15% and 40% for predicting no change", "least_change_taken_as_resolved": "27%"}, "mean bond length": {"bar": "missed, with an error in a change of 2.7% among films, against a bar of 2% and 22% for predicting no change", "least_change_taken_as_resolved": "4%"}, "mean coordination number": {"bar": "missed, with an error in a change of 13% (15% among films), against a bar of 10% and 69% for predicting no change", "least_change_taken_as_resolved": "17%"}}, "failed": {"refractive index": "an error in a change of 76%, against a bar of 3.5% and 18% for predicting no change"}}, "atoms_in_the_cell": {"C": 85, "Si": 15}, "density_g_per_cm3": 2.015, "youngs_modulus_gpa": 187.806, "mean_coordination": 3.18, "mean_bond_length_angstrom": 1.613, "formation_energy_ev_per_atom": 0.582, "pressure_gpa": -6.726, "bulk_modulus_gpa": 108.897, "shear_modulus_gpa": 77.442, "hse06_gap_between_levels_at_gamma_ev": 0.35, "failures": ["It gave no response to a field. Its gap in r²SCAN is under 0.25 eV, which is too narrow for a finite field."], "structure_from_the_learned_potential": {"cubic_cell_side_angstrom": 10.593, "positions_angstrom": {"C": [[1.118, 8.97, 3.825], [7.814, 0.084, 9.009], [2.932, 6.949, 6.287], [3.608, 9.227, 1.503], [6.132, 5.245, 8.108], [0.54, 3.9, 9.285], [1.838, 5.995, 6.346], [3.412, 6.61, 1.703], [0.27, 1.21, 9.323], [10.549, 9.663, 3.309], [2.072, 7.86, 0.065], [7.7, 3.807, 10.233], [9.572, 7.79, 7.848], [2.072, 10.476, 10.413], [9.158, 2.977, 8.451], [7.865, 2.657, 9.206], [7.99, 4.831, 1.953], [9.885, 4.607, 3.549], [1.569, 4.44, 3.609], [1.595, 6.544, 10.194], [3.311, 2.76, 3.807], [0.051, 5.24, 8.814], [5.15, 5.921, 7.487], [6.421, 9.273, 7.633], [8.335, 2.318, 1.43], [7.64, 0.041, 3.078], [2.622, 8.1, 5.497], [3.95, 5.366, 3.797], [7.76, 1.276, 0.618], [0.376, 9.164, 9.311], [8.629, 5.226, 3.183], [1.613, 0.815, 3.324], [8.108, 3.672, 1.006], [7.763, 1.331, 9.826], [7.071, 6.947, 2.672], [0.547, 6.539, 9.262], [2.155, 5.241, 0.032], [6.571, 2.135, 4.125], [5.025, 1.098, 1.825], [8.775, 8.926, 7.577], [10.552, 7.827, 8.85], [10.3, 10.431, 8.944], [5.886, 8.363, 5.032], [3.492, 9.287, 5.246], [1.507, 1.177, 10.046], [7.23, 5.974, 1.57], [1.653, 3.876, 10.146], [3.085, 3.768, 6.429], [2.99, 4.275, 3.58], [7.487, 8.733, 6.871], [1.513, 9.187, 10.147], [7.132, 6.566, 0.28], [2.269, 4.736, 6.532], [5.092, 9.38, 7.181], [9.344, 6.544, 7.186], [7.659, 1.286, 3.795], [0.513, 5.365, 3.788], [3.47, 10.37, 0.295], [3.013, 7.869, 1.106], [4.355, 9.962, 9.529], [4.282, 6.406, 6.646], [6.026, 9.294, 0.746], [0.197, 0.459, 3.158], [4.892, 9.05, 5.767], [6.679, 9.855, 8.921], [5.036, 8.976, 1.794], [1.32, 8.073, 4.841], [9.214, 6.575, 5.762], [3.952, 1.107, 0.932], [10.428, 2.621, 8.974], [9.658, 5.285, 7.809], [3.272, 2.356, 0.714], [4.101, 6.511, 3.015], [10.212, 3.244, 3.372], [2.145, 2.493, 10.487], [4.074, 9.93, 8.084], [1.984, 2.135, 3.475], [1.011, 3.158, 3.442], [7.182, 8.055, 5.621], [8.896, 4.089, 7.651], [8.153, 7.08, 4.993], [5.67, 9.716, 9.936], [3.117, 5.375, 1.051], [8.015, 6.48, 3.685], [8.977, 10.133, 8.371]], "Si": [[9.3, 1.759, 2.996], [4.553, 4.867, 5.491], [0.414, 6.486, 5.185], [2.829, 10.587, 6.748], [5.086, 2.384, 3.06], [7.09, 3.694, 7.572], [7.475, 8.139, 1.098], [5.474, 7.784, 3.232], [6.579, 0.23, 1.625], [7.063, 5.369, 9.618], [2.703, 9.867, 3.437], [8.836, 9.375, 2.675], [3.902, 3.839, 1.678], [6.031, 2.977, 5.646], [3.71, 2.18, 5.82]]}}, "structure_relaxed_by_dft": {"cubic_cell_side_angstrom": 10.593, "positions_angstrom": {"C": [[1.156, 8.926, 3.733], [7.853, 0.079, 9.025], [2.863, 7.079, 6.398], [3.613, 9.228, 1.498], [6.282, 5.45, 7.826], [0.51, 3.893, 9.306], [1.778, 6.039, 6.387], [3.407, 6.611, 1.74], [0.252, 1.204, 9.325], [10.585, 9.589, 3.169], [2.06, 7.853, 0.096], [7.715, 3.716, 10.224], [9.582, 7.782, 7.854], [2.045, 10.476, 10.443], [9.112, 2.941, 8.38], [8.095, 2.567, 9.394], [7.931, 4.784, 1.964], [9.864, 4.59, 3.555], [1.556, 4.404, 3.679], [1.57, 6.542, 10.244], [3.302, 2.718, 3.882], [0.024, 5.243, 8.885], [5.105, 5.974, 7.185], [6.451, 9.303, 7.628], [8.275, 2.259, 1.513], [7.597, 10.46, 3.1], [2.592, 8.152, 5.495], [3.938, 5.399, 3.895], [7.807, 1.189, 0.72], [0.362, 9.152, 9.344], [8.603, 5.217, 3.195], [1.613, 0.794, 3.321], [8.021, 3.607, 1.056], [7.919, 1.27, 9.913], [7.101, 6.962, 2.621], [0.5, 6.537, 9.337], [2.132, 5.239, 0.073], [6.508, 1.958, 4.132], [5.025, 1.09, 1.765], [8.805, 8.943, 7.535], [10.52, 7.816, 8.902], [10.305, 10.422, 8.954], [5.896, 8.384, 5.016], [3.475, 9.345, 5.269], [1.473, 1.177, 10.082], [7.223, 5.933, 1.543], [1.624, 3.864, 10.185], [3.158, 3.877, 6.494], [2.996, 4.253, 3.582], [7.513, 8.761, 6.855], [1.495, 9.175, 10.185], [7.088, 6.461, 0.218], [2.287, 4.826, 6.528], [5.117, 9.407, 7.164], [9.368, 6.548, 7.196], [7.656, 1.108, 3.799], [0.502, 5.342, 3.773], [3.454, 10.382, 0.29], [3.014, 7.865, 1.138], [4.343, 9.991, 9.503], [4.108, 6.769, 6.958], [5.993, 9.191, 0.676], [0.208, 0.404, 3.111], [4.899, 9.075, 5.771], [6.699, 9.9, 8.918], [5.053, 8.955, 1.764], [1.315, 8.075, 4.796], [9.201, 6.554, 5.769], [3.913, 1.098, 0.932], [10.412, 2.619, 8.935], [9.673, 5.292, 7.845], [3.205, 2.344, 0.802], [4.107, 6.504, 3.066], [10.189, 3.21, 3.448], [2.102, 2.493, 10.538], [4.083, 10.002, 8.062], [1.966, 2.105, 3.565], [0.988, 3.123, 3.56], [7.189, 8.074, 5.599], [8.907, 4.11, 7.631], [8.166, 7.108, 4.979], [5.662, 9.711, 9.927], [3.107, 5.375, 1.081], [8.057, 6.509, 3.653], [8.998, 10.128, 8.339]], "Si": [[9.276, 1.726, 3.077], [4.614, 4.84, 5.586], [0.406, 6.485, 5.158], [2.842, 0.094, 6.734], [5.078, 2.331, 3.053], [7.293, 4.344, 6.829], [7.458, 8.05, 1.011], [5.499, 7.774, 3.229], [6.531, 0.138, 1.639], [7.043, 5.296, 9.48], [2.727, 9.88, 3.397], [8.901, 9.357, 2.476], [3.849, 3.84, 1.765], [6.094, 2.848, 5.646], [3.731, 2.282, 5.868]]}}, "run_times": ["melt and quenches on learned NEPs in LAMMPS, and an anneal on PET-MAD-S 1.6, 6 runs (100 atoms): 3,713 to 5,406 s each on 4 vCPUs (AMD EPYC).", "r²SCAN+rVV10 relaxation in VASP, 5 runs (100 atoms): 421 to 1,536 s each on 16 vCPUs (AMD EPYC, Intel Xeon).", "a step, with no result, 3 runs: 61 to 72 s each on 16 vCPUs (AMD EPYC).", "r²SCAN+rVV10 elastic constants in VASP, 5 runs (100 atoms): 486 to 1,492 s each on 16 vCPUs (AMD EPYC, Intel Xeon).", "HSE06 levels in VASP, 3 runs (100 atoms): 71 to 106 s each on 16 vCPUs (AMD EPYC, Intel Xeon).", "r²SCAN optical spectrum in VASP, 3 runs (100 atoms): 410 to 621 s each on 16 vCPUs (AMD EPYC)."]}